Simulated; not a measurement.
{"formula": "KAgCeBr6", "space_group": "P-31c", "property": "effective masses", "method": {"name": "r²SCAN+rVV10 without spin–orbit coupling or phonons, as the bare bands' conductivity masses, averaged over each edge's carriers at 300 K", "program": "The DFT code and BoltzTraP2 26.3.1"}, "notes": ["A carrier's mass is the harmonic mean over directions.", "The distance to the next band is the least at one k-point, among the states within 0.1 eV of the edge.", "A density-of-states mass gives the effective density of states at 300 K, and can lie under the conductivity mass where a band isn't parabolic.", "Values are capped at 50 mₑ. A heavier mass is only rough, and the interpolation's noise can make it far too light.", "Coordinates of k are in the reciprocal axes of the conventional cell.", "The remaining notes are on the crystal's structure and ground state.", "r²SCAN leaves the 4f electron of trivalent Ce at the Fermi level, which can make an insulator a metal. A partly filled 4f shell has several states in r²SCAN, and a calculation can end in one that is up to 0.1 eV per atom above the lowest.", "r²SCAN+rVV10 puts Cu's and Ag's filled d levels too high, so such a compound's gap is typically 1 to 2 eV too narrow, and can close."], "caution": "Some of these results are doubtful; see the notes after them.", "structure": {"cell": {"a": 7.185, "c": 13.963}, "sites": [["K", "2b", 0, 0, 0], ["Ag", "2c", "1/3", "2/3", 0.25], ["Ce", "2d", "2/3", "1/3", 0.25], ["Br", "12i", 0.0055, 0.3672, 0.6321]], "relaxed_in": "r²SCAN+rVV10", "starting_structure": "a calculated one from the Alexandria database"}, "values": {"electron_mass_mₑ": "over 50", "electron_masses_by_direction_mₑ": {"in the ab plane": "over 50", "along c": "over 50"}, "electron_density_of_states_mass_mₑ": 38, "effective_density_of_conduction_states_at_300_K_per_cm3": 5.9e+21, "conduction_bottom_at": "Γ", "distance_to_the_next_conduction_band_eV": 0.0, "hole_mass_mₑ": 17, "hole_masses_by_direction_mₑ": {"in the ab plane": 12, "along c": "over 50"}, "hole_density_of_states_mass_mₑ": 17, "effective_density_of_valence_states_at_300_K_per_cm3": 1.7e+21, "valence_top_at": "near k = (0.66, −0.32, 0.42)", "distance_to_the_next_valence_band_eV": 0.0}, "ground_state": {"method": "r²SCAN+rVV10", "program": "dft", "energy_above_hull_meV_per_atom": 32, "magnetic_order": "none"}, "notes_on_the_results": {"notes": ["The conduction band comes within 0.02 eV of its bottom at a point near k = (0.66, −0.32, 0.42) too.", "Electrons, whose edge lies at Γ: 4600 mₑ in the ab plane and 14000 along c, with a harmonic mean of 5900. Their band comes within 0.02 eV of that edge at a point near k = (0.66, −0.32, 0.42), where the gap counts as direct. Their density-of-states mass, with all bands and valleys, is 38.2 mₑ. Two bands meet at the edge, to within 5 meV.", "Holes, whose edge lies at a point near k = (0.66, −0.32, 0.42): 11.8 mₑ in the ab plane and 95 along c, with a harmonic mean of 16.7. Their density-of-states mass, with all bands and valleys, is 16.6 mₑ. At the edge's own wavevector, the next band lies 0.04 eV lower. Among the states within 0.1 eV of the edge, that vertical distance falls to zero.", "HSE06 puts a band edge in another valley, so the masses may differ from these.", "The gap of these bands, 0.71 eV, is well under HSE06's with spin–orbit coupling, 1.76, so their edges may be other states than the real ones, or have other shapes.", "The conduction band may be cerium's 4f, which r²SCAN misplaces.", "The remaining notes are on the crystal's structure and ground state.", "Its Ce comes out tetravalent, with no moment, which is doubtful in a compound without N, O, F or Cl: in our tests Ce was trivalent in all 30 such compounds that had a gap and a measured structure, though most of their formulas ask for that. So the real crystal, if it exists, may have moments on Ce, and then a narrower gap or none, whatever the method's usual error."], "on_the_method": {"known_error": "We have no test on bands as narrow as its electrons' and holes', whose masses depend strongly on the functional, and whose real carriers often hop as small polarons."}}, "run_times": {"this_property": ["r²SCAN+rVV10 single point with band energies, 4 runs (18 atoms, 48 k-points): from 6 s (bands at 17 k-points) to 46 s (bands at 320 k-points) on 16 vCPUs, summing to 1.7 min.", "r²SCAN+rVV10 single point with band energies (18 atoms, 48 k-points, bands at 1 k-point): 9 s on 4 vCPUs (AMD EPYC).", "BoltzTraP2, band interpolation and Boltzmann transport (18 atoms, 18 bands, 85 irreducible k-points): 4 s on 4 vCPUs (AMD EPYC).", "Together these used 29 vCPU-minutes."]}}